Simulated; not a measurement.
{"formula": "RbCuCl2", "space_group": "R-3m", "property": "orbital make-up of the electronic states", "method": {"name": "r²SCAN+rVV10, with Löwdin's projections of the states", "program": "our DFT code", "known_error": "In our tests on 61 crystals, our DFT code and VASP agreed within 0.05 eV on a centre and 1 point on a share nine times in ten, but another choice of orbitals often changes a share by 10 to 60% of itself, and typically moves a centre by 0.1 eV, or by 0.3 for an early metal's d and 0.7 for a metal's p."}, "notes": ["Our DFT code projects the states on free atoms' orbitals, made orthogonal by Löwdin's method, and our own script averages over energy, so counts and shares are approximate.", "A shell's centre is the mean energy of the middle 80% of its filled states, over all its element's atoms, and its marks are the means around their 10% and 90% points. Its count includes its share of the bonds, so a formally empty shell has one too.", "Energies are from the valence-band top, and states are counted down to −12 eV, or −17 for Rb 4p and Cl 3p. A shell may have gaps between its marks, so its centre is a mean and needn't be a level. Weight in a distant band can pull a mark far out, and the centre too.", "The shares of the highest filled and the lowest empty state are means over any states that are degenerate with them. Those within 0.3 eV can differ, since a flatter band nearby can outweigh that state.", "These states are calculated without spin–orbit coupling, which would split Rb 4p.", "The remaining notes are on the crystal's structure and ground state.", "r²SCAN binds monovalent Cu in halides too weakly against divalent Cu and the metal, by 0.3 to 0.5 eV for each Cu atom in our tests against measurement. So it makes the real CuCl, CuBr and CuI unstable, and halides with less Cu too stable.", "r²SCAN+rVV10 puts Cu's and Ag's filled d levels too high, so such a compound's gap is typically 1 to 2 eV too narrow, and can close."], "caution": "Some of these results are doubtful; see the notes after them.", "structure": {"cell": {"a": 4.999, "c": 21.493}, "sites": [["Rb", "3a", 0, 0, 0], ["Cu", "3b", 0, 0, 0.5], ["Cl", "6c", 0, 0, 0.4029]], "relaxed_in": "r²SCAN+rVV10", "starting_structure": "a calculated one from the Alexandria database"}, "values": {"filled_shells": {"Rb 4p": {"electrons_per_atom": 6.0, "centre_eV": -9.85, "lower_mark_eV": -9.9, "upper_mark_eV": -9.8}, "Cu 3d": {"electrons_per_atom": 9.7, "centre_eV": -0.35, "lower_mark_eV": -2.1, "upper_mark_eV": -0.1}, "Cl 3p": {"electrons_per_atom": 5.7, "centre_eV": -2.89, "lower_mark_eV": -4.2, "upper_mark_eV": -1.5}}, "shares_within_0.3_eV_of_the_valence_band_top_percent": {"Cu 3d": 77, "Cl 3p": 17, "the rest": 6}, "shares_within_0.3_eV_of_the_conduction_band_bottom_percent": {"Cu 3d": 10, "Cl 3p": 8, "the rest": 82}, "shares_of_the_highest_filled_state_percent": {"Cu 3d": 75, "Cl 3p": 25, "the rest": 1}, "shares_of_the_lowest_empty_state_percent": {"Cu 3d": 11, "Cl 3p": 6, "the rest": 83}}, "ground_state": {"method": "r²SCAN+rVV10", "program": "our DFT code", "energy_above_hull_meV_per_atom": 127, "magnetic_order": "none"}, "notes_on_the_results": {"notes": ["The highest energy at which Rb 4p holds most of the states is −9.80 eV, and the next band begins 5.05 eV above that.", "The rest of the states lies in shells that aren't named, such as most elements' outer s, or in no orbital, as between the atoms. At the conduction-band bottom it is so large that the named shells are a poor description. Most metals' empty p shells aren't projected on, so their neighbours' counts and shares take in part of that weight."]}, "run_times": {"this_property": ["Our DFT code, r²SCAN+rVV10 single point with density of states (4 atoms, 6×6×6 k-mesh, 13×13×13 k-mesh for the density of states): 10 s on 16 vCPUs (Intel Xeon)."]}}